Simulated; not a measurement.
{"formula": "Cs3Fe2F9", "space_group": "P6_3/mmc", "property": "band gap", "method": {"name": "HSE06, without phonons or spin–orbit coupling", "program": "dft", "known_error": "In our tests on 44 magnetic insulators of 3d metals, HSE06 missed the measured gap, mostly an edge of absorption, by 0.7 eV on average, and was usually too wide."}, "notes": ["Excitations within a partly filled d shell can absorb light far below this gap.", "The remaining notes are on the crystal's structure and ground state.", "r²SCAN+U can choose the wrong magnetic order, or give one to a crystal that really has none."], "caution": "The crystal's structure or ground state is in some doubt; see the notes after the results.", "structure": {"cell": {"a": 6.341, "c": 14.754}, "sites": [["Cs", "2c", "1/3", "2/3", 0.25], ["Cs", "4f", "1/3", "2/3", 0.5688], ["Fe", "4e", 0, 0, 0.1513], ["F", "6h", 0.867, 0.734, 0.25], ["F", "12k", 0.151, 0.302, 0.093]], "relaxed_in": "r²SCAN+U (U = 2.5 eV on Fe)", "starting_structure": "a measured one from the Crystallography Open Database"}, "values": {"band_gap_eV": 5.31, "gap_type": "direct", "valence_top_at": "Γ", "conduction_bottom_at": "Γ", "least_direct_gap_eV": 5.31, "sizes_of_the_largest_moments_within_atomic_spheres_μB": {"Fe": 4.02, "F": 0.13}}, "ground_state": {"method": "r²SCAN+U", "program": "dft", "energy_above_hull_meV_per_atom": 0, "band_gap_eV": 3.97, "magnetic_order": "antiferromagnetic", "kind_of_order_is_decided_in_this_method": false}, "notes_on_the_results": {"notes": ["The valence bands are as high at L, to within 0.01 eV.", "The remaining notes are on the crystal's structure and ground state.", "The magnetic order is undecided, since the lowest states are too close to rank with confidence."]}, "run_times": {"this_property": ["HSE06 single point with band energies (28 atoms, 18 k-points, bands at 2 k-points, spin-polarised): 90 s on 16 vCPUs (Intel Xeon)."]}}